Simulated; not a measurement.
{"formula": "Ac2NpO5", "space_group": "C2/c", "property": "Mössbauer parameters", "of": {"nucleus": "237Np"}, "method": {"name": "r²SCAN", "program": "dft", "known_error": "In our tests its isomer shifts missed 6 measured ones by 6 mm/s on average, of a range of 92."}, "notes": ["The parameters are for atoms at rest. They are calculated with harder PAW data than usual. Velocities are for the γ ray of 59.54 keV. They are calculated without the U, on the structure and in the magnetic order that r²SCAN+U gave. The coupling is eQVzz, for the ground level's tabulated quadrupole moment Q of +3886 mb (Stone, IAEA, INDC(NDS)-0833, 2021).", "The isomer shift is against NpAl₂, from the density at the nucleus by a straight line that is fitted to the measured shifts of 6 sites. So few sites, of which only one is in a metal, make the known error itself unsure. The one of Np(VI) was missed by 16 mm/s when it was left out of the fit. We haven't compared this nucleus's calculated couplings with measured ones.", "Spin–orbit coupling is left out, which can move the gradients at and beside Np. In our tests it moved some heavy elements' by next to nothing, and Bi's in Bi₂Se₃ by over half.", "The gradients are those of the magnetic state, whose order, uneven filling of the orbitals or slight distortion can give a site a gradient or an asymmetry that the structure's symmetry forbids.", "The remaining notes are on the crystal's structure and ground state.", "The ground state's moments on neptunium are the spins alone, without the orbital moments that spin–orbit coupling brings. The real moments on neptunium, and their order, may be quite different, or they may vanish.", "With spin–orbit coupling a gap in r²SCAN+U is usually too narrow, so it needn't be nearer the real one than the gap without.", "r²SCAN+U can choose the wrong magnetic order, or give one to a crystal that really has none."], "caution": "The crystal's structure or ground state is in some doubt; see the notes after the results.", "values": {"sites": {"Np": {"isomer_shift_mm_per_s": -7, "quadrupole_coupling_mm_per_s": null}}}, "structure": {"cell": {"a": 12.472, "b": 5.895, "c": 8.261, "beta": 110.19}, "sites": [["Ac", "8f", 0.1719, 0.4726, 0.333], ["Np", "4a", 0, 0, 0], ["O", "4e", 0, 0.1672, 0.25], ["O", "8f", 0.14, 0.2416, 0.0354], ["O", "8f", 0.1532, 0.2473, 0.6029]], "relaxed_in": "r²SCAN+U (U = 1 eV on Np)", "starting_structure": "a calculated one from the Alexandria database"}, "ground_state": {"method": "r²SCAN+U", "program": "dft", "energy_above_hull_meV_per_atom": 38, "magnetic_order": "ferromagnetic", "kind_of_order_is_decided_in_this_method": false}, "notes_on_the_results": {"notes": ["At Np the calculation gives a quadrupole coupling eQVzz of +129.14 mm/s, from Vzz = +66.0 at 67° to its shortest bond (to O) and η = 0.22, with Vzz in 10²¹ V/m².", "No quadrupole coupling is given as a value, since the f shell may be partly filled, and this calculation can't be relied on for which of its orbitals are filled.", "No hyperfine field is given, since at Np it usually comes mostly from the 5f electrons' orbital moment, which needs spin–orbit coupling.", "The remaining notes are on the crystal's structure and ground state.", "The magnetic order is undecided, since the lowest states are too close to rank with confidence.", "The gap depends on the order: in r²SCAN+U and on the same k-points, another state, with opposed spins and no net moment, has a gap that is 0.07 eV wider.", "The electrons with a U may settle in several states, and this is the lowest that a search found in this cell."]}, "run_times": {"this_property": ["r²SCAN single point (16 atoms, 36 k-points, spin-polarised): 26 s on 4 vCPUs (AMD EPYC).", "r²SCAN single point (16 atoms, 162 k-points, spin-polarised): 33 s on 16 vCPUs (AMD EPYC).", "r²SCAN single point with electric field gradients (16 atoms, 162 k-points, spin-polarised, 800 eV cutoff): 1.7 min on 16 vCPUs (Intel Xeon).", "Together these used 38 vCPU-minutes."]}}